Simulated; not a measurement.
{"formula": "Cs3PuO4(OH)2·3H2O", "space_group": "C2/c", "property": "dielectric response", "method": {"name": "r²SCAN finite displacements for the vibrations and the Born charges, by forces and Berry phases, and HSE06 perturbation theory for the electronic permittivity, at 0 K, in its magnetic order", "program": "dft", "known_error": "In our tests of this method on magnetic insulators in which HSE06 gave a value, most of them with a U, the electronic permittivity was typically 5% from the measured one (12 crystals, whose mean errors reached 10%), and the static one typically 7% (15, many measured at room temperature, whose mean errors reached 21%), but no tested crystal was molecular or hydrogen-bonded."}, "notes": ["Perturbation theory here doesn't take r²SCAN with spin, so the electronic permittivity is HSE06's, on the same structure.", "Harmonic stretches of bonds to H lie several per cent above the real ones.", "Any group that turns in the real crystal, and would add to the static permittivity, is held here in one orientation.", "The indices and the reflectance, at normal incidence, hold well below the gap and above the vibrations, and the polarisability is by Clausius and Mossotti's relation. A single permittivity is a mean over directions, and the single index and the reflectance follow from the mean electronic permittivity. The principal indices are listed lowest first, and the birefringence is their spread.", "Tensors have x along a and y in the plane of a and b, and a Born tensor is that of the atom at its site's listed position, with a row for each direction of the field. An element's sites are numbered in the structure's order.", "The listed frequencies are harmonic, at Γ and transverse, with each degenerate set given once. Stability away from Γ wasn't calculated.", "The values leave out spin–orbit coupling.", "The remaining notes are on the crystal's structure and ground state.", "A partly filled 5f shell has several states in r²SCAN, and a calculation can end in one that is up to 0.1 eV per atom above the lowest, with another gap and another ranking of the magnetic orders.", "r²SCAN puts the filled 5f levels of plutonium too high and the empty ones too low, so the real gap may be much wider than r²SCAN's, as it was by 1.5 to 2 eV in our tests of three dioxides.", "With spin–orbit coupling a gap in r²SCAN is usually too narrow, so it needn't be nearer the real one than the gap without.", "r²SCAN can choose the wrong magnetic order, or give one to a crystal that really has none."], "caution": "The crystal's structure or ground state is in some doubt; see the notes after the results.", "values": {"static_permittivity": 7.17, "electronic_permittivity": 2.65, "ionic_permittivity": 4.52, "refractive_index": 1.63, "principal_refractive_indices": [1.585, 1.636, 1.662], "birefringence": 0.077, "reflectance_below_the_gap": 0.057, "electronic_polarisability_Å3_per_formula_unit": 24.4, "static_permittivity_tensor": [[6.99, 0, 0.19], [0, 7.25, 0], [0.19, 0, 7.27]], "electronic_permittivity_tensor": [[2.53, 0, 0.06], [0, 2.68, 0], [0.06, 0, 2.75]], "born_charges_e": [{"site": "Cs1", "mean": 1.43, "tensor": [[1.51, 0, 0], [0, 1.48, 0], [-0.07, 0, 1.31]]}, {"site": "Cs2", "mean": 1.4, "tensor": [[1.23, -0.09, -0.04], [-0.07, 1.49, 0.05], [-0.03, 0.04, 1.47]]}, {"site": "Pu", "mean": 4.1, "tensor": [[3.17, 0.62, -0.02], [0.69, 4.32, 0], [0.17, 0.14, 4.82]]}, {"site": "O1", "mean": -1.41, "tensor": [[-1.19, 0, -0.44], [0, -1.3, 0], [-0.32, 0, -1.74]]}, {"site": "O2", "mean": -1.23, "tensor": [[-1.46, 0.3, -0.3], [0.16, -1.1, 0.14], [-0.3, 0.26, -1.12]]}, {"site": "O3", "mean": -1.46, "tensor": [[-1.92, 0.26, -0.26], [0.29, -1.45, 0.11], [-0.25, 0.15, -1.0]]}, {"site": "O4", "mean": -1.51, "tensor": [[-1.11, -0.51, -0.48], [-0.56, -2.02, -0.79], [-0.55, -0.85, -1.42]]}, {"site": "O5", "mean": -1.46, "tensor": [[-0.81, -0.17, 0.39], [-0.19, -1.13, 0.83], [0.43, 0.85, -2.43]]}, {"site": "H1", "mean": 0.66, "tensor": [[0.96, -0.59, 0.29], [-0.4, 0.67, -0.23], [0.26, -0.25, 0.34]]}, {"site": "H2", "mean": 0.67, "tensor": [[0.48, -0.32, 0.46], [-0.24, 0.6, -0.54], [0.33, -0.45, 0.94]]}, {"site": "H3", "mean": 0.36, "tensor": [[0.3, -0.09, -0.12], [-0.06, 0.45, 0.13], [-0.08, 0.1, 0.33]]}, {"site": "H4", "mean": 0.51, "tensor": [[0.59, -0.06, 0.3], [0.06, 0.24, 0.01], [0.31, -0.18, 0.7]]}], "infrared_active_frequencies_cm-1": [40, 44, 45, 47, 56, 56, 66, 67, 70, 77, 81, 81, 102, 131, 133, 141, 155, 158, 170, 182, 205, 245, 253, 262, 265, 270, 284, 301, 305, 315, 335, 335, 345, 349, 358, 565, 594, 598, 637, 657, 687, 715, 723, 740, 746, 782, 792, 898, 905, 922, 958, 994, 1602, 1644, 1738, 2987, 3030, 3105, 3118, 3596, 3600, 3702, 3715], "permittivity_that_each_adds": [0.03, 0.14, 0.07, 0.22, 0.01, 0.19, 0.04, 0.3, 0.65, 0.61, 0.49, 0.03, 0.08, 0.11, 0.29, 0.02, 0.0, 0.13, 0.02, 0.01, 0.0, 0.01, 0.0, 0.0, 0.01, 0.03, 0.01, 0.02, 0.23, 0.09, 0.01, 0.01, 0.03, 0.01, 0.03, 0.02, 0.03, 0.01, 0.14, 0.04, 0.02, 0.05, 0.09, 0.06, 0.0, 0.0, 0.01, 0.01, 0.0, 0.0, 0.01, 0.02, 0.0, 0.0, 0.0, 0.01, 0.02, 0.03, 0.0, 0.0, 0.01, 0.0, 0.0], "other_optical_frequencies_cm-1": [40, 47, 48, 49, 56, 58, 64, 65, 74, 86, 99, 111, 112, 113, 121, 127, 146, 162, 182, 193, 195, 197, 203, 209, 265, 277, 279, 296, 325, 341, 357, 360, 499, 509, 564, 593, 612, 664, 694, 699, 733, 736, 745, 764, 918, 929, 950, 988, 1013, 1602, 1646, 1744, 2991, 3025, 3104, 3123, 3599, 3609, 3704, 3713], "highest_polar_longitudinal_frequency_cm-1": 3716}, "structure": {"cell": {"a": 12.56, "b": 11.458, "c": 8.013, "beta": 92}, "sites": [["Cs", "4e", 0, 0.0645, 0.25], ["Cs", "8f", 0.1987, 0.4093, 0.4528], ["Pu", "4c", 0.25, 0.25, 0], ["O", "4e", 0, 0.5204, 0.25], ["O", "8f", 0.0714, 0.1832, 0.5829], ["O", "8f", 0.0782, 0.3424, -0.0067], ["O", "8f", 0.1869, 0.1237, 0.8844], ["O", "8f", 0.2223, 0.1805, 0.2032], ["H", "8f", 0.0137, 0.2419, 0.5644], ["H", "8f", 0.0304, 0.4263, 0.8382], ["H", "8f", 0.0594, 0.3843, 0.0929], ["H", "8f", 0.0971, 0.1875, 0.6986]], "relaxed_in": "r²SCAN", "starting_structure": "a measured one from the Crystallography Open Database"}, "ground_state": {"method": "r²SCAN", "program": "dft", "energy_above_hull_meV_per_atom": 0, "magnetic_order": "ferromagnetic", "kind_of_order_is_decided_in_this_method": false}, "notes_on_the_results": {"notes": ["Of the 4.52 that the ions add to the mean permittivity, 0.65 comes from the vibration at 70 cm⁻¹ (kinetic energy 51% Cs, 37% Pu and 12% O), 0.61 from that at 77 cm⁻¹ (54% Cs, 35% Pu and 11% O) and 0.49 from that at 81 cm⁻¹ (48% Cs, 35% Pu and 17% O). The lowest vibration that adds 0.1 or more is at 44 cm⁻¹ (84% Cs), and adds 0.14. The polar vibrations' mean frequency, weighted by what each adds and taken over inverse squares, is 80 cm⁻¹.", "The lowest optical vibration's kinetic energy is 88% Cs and 12% O, and the highest one's 94% H.", "The structure's symmetry forbids piezoelectricity.", "For comparison, the crystal was relaxed again and calculated wholly in PBEsol, with a U of 4 eV on Pu. Its volume there is 2.8% smaller. Its gap on the k-mesh is then 2.32 eV. That gives a mean electronic permittivity of 2.95 and a static one of 7.81, with the lowest vibration at 39 cm⁻¹. That relaxation, and any run in PBEsol with phonons or Berry phases, count in this record's times, but not in its values.", "The remaining notes are on the crystal's structure and ground state.", "The ground state's moments on plutonium are the spins alone, without the orbital moments that spin–orbit coupling brings. The real moments on plutonium, and their order, may be quite different, or they may vanish.", "The magnetic order is undecided, since the lowest states are too close to rank with confidence."]}, "run_times": {"this_property": ["r²SCAN finite-difference Γ-point phonons with their ground state (42 atoms, 30 k-points, spin-polarised): 31 min on 16 vCPUs (AMD EPYC).", "r²SCAN single point with Berry-phase polarisation, 64 runs (42 atoms, 4×4×4 k-mesh, spin-polarised): 2.6 to 10 min each on 16 vCPUs, summing to 4.3 h.", "HSE06 single point (42 atoms, 8 k-points, spin-polarised): 6.4 min on 16 vCPUs (AMD EPYC).", "HSE06 DFPT permittivity and Born charges with their ground state (42 atoms, 8 k-points, spin-polarised): 27 min on 32 vCPUs (Intel Xeon).", "PBEsol+U single point, 2 runs (42 atoms, 16 k-points, spin-polarised): 80 to 86 s each on 4 vCPUs.", "PBEsol+U single point (42 atoms, 80 k-points, spin-polarised): 69 s on 16 vCPUs (AMD EPYC).", "PBEsol+U search for the lowest filling of the orbitals (42 atoms, 9 k-points, spin-polarised, light settings): 33 s on 4 vCPUs (AMD EPYC).", "PBEsol+U relaxation (42 atoms, 16 k-points, spin-polarised, 10 steps): 3.5 min on 16 vCPUs (AMD EPYC).", "PBEsol+U single point with band energies, 2 runs (42 atoms, 80 k-points, spin-polarised): 62 s (bands at 27 k-points) and 72 s (bands at 51 k-points) on 16 vCPUs (AMD EPYC).", "PBEsol+U DFPT Γ-point phonons, permittivity and Born charges with their ground state (42 atoms, 30 k-points, 60-point k-mesh for the field's response in a reduced basis, spin-polarised): 49 min on 16 vCPUs (AMD EPYC).", "Together these used 108 vCPU-hours."]}}